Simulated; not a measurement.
{"formula": "KPb2I5", "space_group": "I4/mcm", "property": "lattice thermal conductivity", "of": {"temperature_K": 600}, "method": {"name": "the phonons' Boltzmann equation with three-phonon, four-phonon and isotope scattering, and wave-like tunnelling between branches, on forces from r²SCAN+rVV10", "program": "The DFT code, phono3py 4.13 and FourPhonon 1.3, with our own scripts for the force constants", "known_error": "In our tests near 300 K, some in PBEsol, crystals that were too anharmonic for this method or had imaginary modes came out at 0.3 to 4 times the measured value."}, "notes": ["The crystal is taken as perfectly ordered, and any mixing of its elements on one kind of site, as in a solid solution, would usually lower the conductivity, and greatly if their masses differ widely.", "An element's sites are numbered in the order in which the structure lists them.", "Wavevectors q are in the reciprocal axes of the conventional cell.", "The vibrations are calculated without spin–orbit coupling, which can shift them with such heavy atoms.", "The remaining notes are on the crystal's structure and ground state.", "Without spin–orbit coupling, the gap in r²SCAN+rVV10 of a halide of Tl or Pb is typically about 10% too narrow.", "With spin–orbit coupling a gap in r²SCAN+rVV10 is usually too narrow, so it needn't be nearer the real one than the gap without."], "caution": "Some of these results are doubtful; see the notes after them.", "values": {"conductivity_W_per_m_K": null}, "structure": {"cell": {"a": 8.899, "c": 15.312}, "sites": [["K", "4a", 0, 0, 0.25], ["Pb", "8h", 0.1622, 0.6622, 0], ["I", "4c", 0, 0, 0], ["I", "16l", 0.1562, 0.6562, 0.3596]], "relaxed_in": "r²SCAN+rVV10", "starting_structure": "a guess, made by putting other elements into a known structure and scaling its cell"}, "ground_state": {"method": "r²SCAN+rVV10", "program": "dft", "energy_above_hull_meV_per_atom": 8, "magnetic_order": "none"}, "notes_on_the_results": {"notes": ["The conductivity isn't settled, since in displacements as large as thermal motion's at 600 K the cubic forces are 37.7% of the harmonic ones, and we trust force constants of the lattice at rest only up to 30%. The fitted force constants give no imaginary phonon.", "Its phonons' widths are on average 56.9% of their frequencies, counting none as over 100%, where we trust this perturbation theory only up to 8%. Without four-phonon scattering, whose calculated rates are unsure once they are so high, the mean width would be 28.3%. The solution itself came to 0.16 W/(m K), as a mean over directions. That and the figures below may be far off, and count as no values. In our tests, crystals that were too anharmonic mostly came out at 0.4 to 0.9 times their measured conductivities, but CuI at 4 times. The force constants were fitted to the forces in 68 randomly displaced supercells, with Born charges found by perturbation theory with r²SCAN.", "By direction, the solution came to 0.18 W/(m K) in the plane of a and b, and 0.13 along c.", "The heat capacity is 1.09 MJ/(m³ K). In displacements as large as classical thermal motion's, the cubic forces are 38% of the harmonic ones. The strongest bonds set that figure, which says little of a loosely held atom. Over all the modes, most of which carry little heat, the phonons' widths are on average 56.9% of their frequencies, and would be 28.3% without four-phonon scattering. Four-phonon collisions make 43% of the scattering of those that carry the heat.", "Half of the heat is carried by phonons below 20 cm⁻¹, and nine tenths below 80, in a spectrum that reaches 123. Half is carried by free paths of over 0.58 nm, in modes that hold 1.1% of the heat capacity. Half is carried by phonons that are faster than 1.1 km/s, and half by those that live longer than 0.56 ps. These medians follow whichever modes still carry the heat, so more scattering can raise them.", "By frequency, in steps of 20 cm⁻¹ from zero, the shares of the heat are 52, 20, 12, 6, 4 and 6%. By branch, counted from the lowest at each wavevector, the first 6 carry 18, 18, 21, 3, 1 and 2%, and the other 42 together 37%.", "These are the 8 modes with the largest shares of the heat on this mesh of 490 wavevectors, each with its number of equivalent wavevectors, its frequency, speed and lifetime, and their joint share: branch 3 at q = (0, 0, 1/5), ×2, 9 cm⁻¹, 2.0 km/s, 12 ps, 6.3%; branch 3 at q = (1/7, 0, 1/5), ×8, 15 cm⁻¹, 2.0 km/s, 1.8 ps, 4.3%; branch 1 at q = (1/7, 0, 1/5), ×8, 8 cm⁻¹, 1.1 km/s, 5.0 ps, 4.0%; branch 1 at q = (1/7, 0, 0), ×4, 7 cm⁻¹, 1.2 km/s, 6.5 ps, 3.6%; branch 3 at q = (1/7, 0, 0), ×4, 12 cm⁻¹, 2.3 km/s, 1.7 ps, 3.3%; branch 2 at q = (1/7, 0, 0), ×4, 9 cm⁻¹, 1.6 km/s, 2.9 ps, 3.0%; branch 2 at q = (1/7, 0, 1/5), ×8, 10 cm⁻¹, 1.5 km/s, 2.0 ps, 2.7%; branch 1 at q = (0, 0, 1/5), ×2, 5 cm⁻¹, 1.2 km/s, 10 ps, 2.1%. The modes nearest Γ also stand for the longer waves that the mesh misses, so their shares, and those of the lowest frequencies, depend on the mesh. The four-phonon rates are sampled at random, so the lifetime and share of a mode that is scattered mostly that way can be far off.", "It would be 19% higher without four-phonon scattering, the same with one isotope of each element, and the same by relaxation times, which treat every collision as resisting the flow. Tunnelling between modes gives 82% of it, or 0.13 W/(m K), which is left out of the shares of the heat above. Our own correction for the longest sound waves, which phono3py's mesh samples poorly, gives 2% of the conductivity. In grains of 100 nm, whose walls scatter every phonon, it is 0.16 W/(m K), or 100% as much. That includes 0.13 W/(m K) of tunnelling, which was calculated again with the walls' scattering added to the modes' widths. Of the heat in those grains, tunnelling aside, half is carried below 20 cm⁻¹ and nine tenths below 83, and the lowest three branches carry 55%. With tunnelling, the conductivity within such a grain is 0.18 W/(m K) along a, 0.18 along b and 0.13 along c. Tunnelling isn't calculated again for the mean values without four-phonon scattering and with one isotope of each element, but is held at 0.13 W/(m K).", "By the fitted force constants, the lowest optical mode at Γ is 23 cm⁻¹, moving the atoms mostly perpendicular to c, with 64% of its kinetic energy on I (36% on I2 and 28% on I1) and 35% on Pb; and the lowest mode of the waves that double the cell, at q = (1/2, 1/2, 0), is 13 cm⁻¹, moving the atoms mostly perpendicular to c, with 96% of its kinetic energy on Pb. Under 40 cm⁻¹ the fit can be off by tens of cm⁻¹, and can hide a weak instability. A mode can be low because its atoms are heavy, so these shares needn't show which atom is held most loosely.", "At 600 K its phonons are strongly damped. Heat then also shifts their frequencies, which is left out, and can change the value by a third or more.", "A separate calculation of its harmonic spectrum, by frozen waves, found no imaginary mode at its own wavevectors."]}, "run_times": {"this_property": ["Drawing of randomly displaced supercells: 2 s on 4 vCPUs (Intel Xeon).", "r²SCAN+rVV10 single point, 72 runs: from 9 s (64 atoms, 2 k-points) to 79 s (80 atoms, 4 k-points) on 16 vCPUs (Intel Xeon), summing to 34 min.", "r²SCAN DFPT permittivity and Born charges with their ground state (16 atoms, 3×3×3 k-mesh, further k-points of its own for the field's response): 42 s on 16 vCPUs (Intel Xeon).", "phono3py and FourPhonon, phonon Boltzmann transport with three-phonon scattering and randomly sampled four-phonon processes, after a fit of force constants to given forces (16 atoms, 490 three-phonon q-points): 3.6 min on 16 vCPUs (AMD EPYC).", "Together these used 10 vCPU-hours."]}}